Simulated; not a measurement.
{"formula": "C11H6AgNO4", "space_group": "P-1", "property": "relaxed structure and formation energy", "method": {"name": "r²SCAN+rVV10", "program": "dft", "known_error": "On molecular and organic crystals with hydrogen in our tests, none with a Hubbard U, it put 14 formation energies 0.1 eV per atom below their measured enthalpies, and made volumes 5% too small, on average. Its competing phases and elements may have used any of our builds. Put on one zero, their energies agreed within 0.13 meV per atom in nine of ten, but about one magnetic run in fifty ended in another state."}, "notes": ["The hull is built from a list of measured and predicted phases of these elements, in the same method. Most of those were relaxed by a learned potential and then loosely by DFT, which in a few left the potential's cell as it was.", "In our tests the cohesive energies of 22 transition metals missed by 0.4 eV per atom on average, and a compound carries its elements' errors in proportion.", "The formation energy leaves out zero-point energy, which matters with so much hydrogen.", "An organic compound can lie far above the hull and still keep, since its bonds change only over high barriers.", "The groups are judged by their atoms' distances, and leave out bonds to metals.", "A label such as C1 counts that element's sites, in the structure's order.", "The formation energy is relative to fcc Ag, graphite, O₂ molecules, N₂ molecules and H₂ molecules.", "Our list of phases has no other structure of this formula, so none was compared.", "r²SCAN+rVV10 puts Cu's and Ag's filled d levels too high, so such a compound's gap is typically 0.6 to 1.1 eV too narrow, and can close."], "values": {"formation_energy_eV_per_atom": -0.302, "energy_above_hull_meV_per_atom": 232, "cohesive_energy_eV_per_atom": 5.44, "band_gap_eV": 2.42, "gap_is_direct": false, "least_direct_gap_eV": 2.45, "density_g_per_cm3": 2.38, "volume_Å3_per_atom": 9.81, "magnetic_order": "none", "covalent_groups_of_non_metals_per_formula_unit": {"C11H6NO4": 1}, "dimensions_of_bonding": 1, "is_polar": false, "nearest_neighbours_Å": {"O–H": 1.03, "C–H": 1.08, "C–O": 1.23, "C–N": 1.32, "C–C": 1.37, "Ag–N": 2.28}, "neighbours": {"Ag": "1 N at 2.28 Å, 4 O (2 at 2.31 to 2.38 and 2 at 2.82 to 2.99 Å) and 4 C at 2.82 to 2.97 Å [2 more C at 3.10 to 3.12 Å]", "C1 and C3": "2 O at 1.23 to 1.31 Å (125 to 127° apart) and 1 C at 1.48 to 1.51 Å", "C2 and C5": "1 N at 1.32 to 1.36 Å and 2 C at 1.41 to 1.51 Å", "C4 and C8": "3 C at 1.38 to 1.48 Å", "C6 and C7": "1 H at 1.09 Å and 2 C at 1.37 to 1.41 Å (C–C–C 120°)", "C9, C10 and C11": "1 H at 1.08 Å, 2 C at 1.37 to 1.42 Å (C–C–C 120 to 121°) and 1 Ag at 2.82 to 2.97 Å", "O1": "1 C at 1.25 Å and 2 Ag at 2.31 and 2.82 Å", "O2": "1 C at 1.26 Å", "O3": "1 C at 1.23 Å and 1 Ag at 2.38 Å (C–O–Ag 129°)", "O4": "1 H at 1.03 Å and 1 C at 1.31 Å", "N": "2 C at 1.32 and 1.36 Å (120° apart) and 1 Ag at 2.28 Å", "H1": "1 O at 1.03 Å, facing 1 O at 1.52 Å (O–H···O 166°)", "H2, H3, H4, H5 and H6": "1 C at 1.08 to 1.09 Å"}, "lowest_mixture_of_other_formulas": [{"formula": "NH4HCO3", "space_group": "Pccn", "share_of_atoms": 0.435, "formation_energy_eV_per_atom": -0.965, "structure_is_from": "the Materials Project"}, {"formula": "C", "share_of_atoms": 0.424}, {"formula": "H2O", "space_group": "R-3", "share_of_atoms": 0.065, "formation_energy_eV_per_atom": -1.067, "structure_is_from": "the Materials Project"}, {"formula": "Ag", "share_of_atoms": 0.043}, {"formula": "CO2", "space_group": "Pa-3", "share_of_atoms": 0.033, "formation_energy_eV_per_atom": -1.384, "structure_is_from": "the Materials Project"}], "energy_above_that_mixture_meV_per_atom": 232}, "measured": ["Measured at an unlisted temperature: a = 6.670 Å, b = 8.773 Å, c = 9.165 Å, α = 78.49°, β = 72.67° and γ = 68.92° (Song et al., RSC Adv., 2015; COD 7219520). The relaxed volume is 5.0% smaller. In the measured cell, the relaxed fractional coordinates put every atom but H within 0.12 Å of its measured place, and every H within 0.25 Å. A measured place of H is often rough, above all where it was found with X-rays, which hardly see H and put it too near the atom that it is bonded to.", "Measured: volume 10.33 Å³/atom (293 K, diffraction)."], "structure": {"cell": {"a": 6.392, "b": 8.784, "c": 9.146, "alpha": 78.32, "beta": 73.16, "gamma": 67.46}, "sites": [["Ag", "2i", 0.1298, 0.3946, 0.2893], ["C", "2i", 0.0167, 0.7416, 0.3906], ["C", "2i", 0.1315, 0.7547, 0.2212], ["C", "2i", 0.1981, 0.0185, 0.2342], ["C", "2i", 0.2007, 0.8919, 0.1474], ["C", "2i", 0.2386, 0.6419, 0.9905], ["C", "2i", 0.2649, 0.5116, 0.9111], ["C", "2i", 0.2813, 0.9041, 0.9902], ["C", "2i", 0.3029, 0.7791, 0.907], ["C", "2i", 0.3474, 0.5192, 0.7542], ["C", "2i", 0.3889, 0.7832, 0.7456], ["C", "2i", 0.4095, 0.6556, 0.6706], ["O", "2i", 0.1208, 0.6205, 0.4726], ["O", "2i", 0.1789, 0.1488, 0.5671], ["O", "2i", 0.1869, 0.1588, 0.173], ["O", "2i", 0.2205, 0.9625, 0.3747], ["N", "2i", 0.1522, 0.6343, 0.1458], ["H", "2i", 0.206, 0.0511, 0.4387], ["H", "2i", 0.2194, 0.4061, 0.976], ["H", "2i", 0.3301, 1.0102, 0.9312], ["H", "2i", 0.3698, 0.4179, 0.6937], ["H", "2i", 0.4282, 0.8911, 0.6821], ["H", "2i", 0.4705, 0.6604, 0.5471]], "relaxed_in": "r²SCAN+rVV10", "before_relaxation": {"source": "a measured one from the Crystallography Open Database", "space_group": "P-1", "cell": {"a": 6.67, "b": 8.773, "c": 9.165, "alpha": 78.49, "beta": 72.67, "gamma": 68.92}, "sites": [["Ag", "2i", 0.1141, 0.4018, 0.2901], ["C", "2i", 0.0211, 0.7452, 0.3897], ["C", "2i", 0.1342, 0.7562, 0.2186], ["C", "2i", 0.1951, 0.0228, 0.2311], ["C", "2i", 0.2007, 0.8938, 0.144], ["C", "2i", 0.2429, 0.6406, 0.989], ["C", "2i", 0.2708, 0.5087, 0.9116], ["C", "2i", 0.281, 0.9044, 0.9875], ["C", "2i", 0.3049, 0.777, 0.9057], ["C", "2i", 0.3556, 0.514, 0.7557], ["C", "2i", 0.3912, 0.7805, 0.7442], ["C", "2i", 0.4158, 0.6509, 0.6716], ["O", "2i", 0.1155, 0.6266, 0.4709], ["O", "2i", 0.1619, 0.1471, 0.5706], ["O", "2i", 0.1768, 0.1633, 0.1726], ["O", "2i", 0.2251, 0.966, 0.368], ["N", "2i", 0.1561, 0.6344, 0.1452], ["H", "2i", 0.2072, 0.0423, 0.4147], ["H", "2i", 0.2317, 0.418, 0.9661], ["H", "2i", 0.3197, 0.9961, 0.9354], ["H", "2i", 0.3736, 0.4264, 0.7047], ["H", "2i", 0.4309, 0.8705, 0.6881], ["H", "2i", 0.4728, 0.653, 0.5657]]}}, "notes_on_the_results": {"notes": ["DFT reaches this structure both by itself and after a learned potential has taken the relaxation's first steps. No distortion of lower symmetry was looked for, except any that an order of spins or orbitals brings, so the crystal may be unstable against one.", "Through its 4 O and 1 N, Ag shares an edge with 1 Ag. That count leaves out C.", "The strongest bonds, judged by their lengths, form chains, and the shortest contact between those is H–H at 2.27 Å. Between atoms other than H it is Ag–C at 2.82 Å.", "No moments survive from a start with parallel spins.", "The band gap is indirect, from a point near k = (0.14, 0.25, 0.25) to a point near k = (−0.32, 0.19, 0.16). The least direct gap lies at a point near k = (−0.28, 0.13, 0.1). Here k is in the reciprocal axes of the conventional cell."]}, "run_times": {"relaxation_and_ground_state": ["The learned potential PET-MAD, first guess at the structure, which DFT may not use (46 atoms): 35 s on 4 vCPUs (AMD EPYC).", "r²SCAN+rVV10 single point, 2 runs (46 atoms, spin-polarised): 12 s (18 k-points) and 17 s (24 k-points) on 16 vCPUs (AMD EPYC).", "r²SCAN+rVV10 relaxation, 5 runs (46 atoms): from 18 s (24 k-points, 2 steps) to 48 s (18 k-points, 17 steps) on 16 vCPUs (AMD EPYC), summing to 2.3 min.", "r²SCAN+rVV10 single point with band energies, 3 runs (46 atoms, 24 k-points): from 12 s (bands at 30 k-points) to 20 s (bands at 118 k-points) on 16 vCPUs (AMD EPYC), summing to 45 s.", "Together these used 59 vCPU-minutes."]}}